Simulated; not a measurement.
{"formula": "La5Mo4O16", "space_group": "P1", "property": "piezoelectric response", "method": {"name": "r²SCAN+U (U = 2.7 eV on Mo), from the Berry phases and stresses of strained cells, the Born charges and the vibrations at Γ, at 0 K, with those charges from Berry phases, and with the electronic permittivity in PBEsol+U (U = 4.38 eV on Mo), in its magnetic order", "program": "dft", "known_error": "In our tests of r²SCAN on three crystals like wurtzite, d₃₃ was 2 to 20% from the measured one, and a soft crystal's coefficients, or those whose electrons' and atoms' parts largely cancel, can be much further off; none of those tests was on a magnet."}, "notes": ["The coefficients are the independent ones of one domain, in Voigt's notation, with x along a and y in the plane of a and b. e is for a held strain, and d for a free crystal. Both change sign in the inverted crystal.", "The remaining notes are on the crystal's structure and ground state.", "A U works against bonds between atoms of Mo or W, and favours moments in their place. There are such bonds in this crystal, whose energy above the hull may therefore be much too high, unless the competing phases have them too.", "The gap in r²SCAN+U may be too narrow, but a U on Mo or W can also open a gap in a crystal that is really a metal.", "r²SCAN+U can choose the wrong magnetic order, or give one to a crystal that really has none.", "With a U, an order of the d orbitals can distort a crystal far more than it really does."], "caution": "Some of these results are doubtful; see the notes after them.", "values": {"largest_longitudinal_e_C_per_m2": 0.29, "largest_longitudinal_d_pC_per_N": 2.7, "largest_shear_d_pC_per_N": 5.6, "size_of_hydrostatic_d_pC_per_N": 0.3, "largest_longitudinal_g_mV_m_per_N": 9.4, "largest_thickness_coupling_k2_percent": 0.1, "largest_shear_thickness_coupling_k2_percent": 0.6, "largest_clamped_film_e31f_C_per_m2": 0.46, "largest_harvesting_figure_GPa": 0.78, "e_C_per_m2": {"e11": 0.12, "e12": -0.02, "e13": -0.06, "e14": -0.05, "e15": -0.26, "e16": 0.04, "e21": 0.01, "e22": 0.14, "e23": 0.03, "e24": -0.18, "e25": 0.1, "e26": 0.05, "e31": -0.12, "e32": -0.08, "e33": 0.19, "e34": -0.12, "e35": 0.01, "e36": -0.02}, "d_pC_per_N": {"d11": 1.2, "d12": -0.2, "d13": -0.9, "d14": -0.2, "d15": -4.4, "d16": 0.8, "d21": -0.2, "d22": 1.0, "d23": -0.7, "d24": -4.0, "d25": 2.4, "d26": 0.6, "d31": -1.0, "d32": -0.7, "d33": 2.0, "d34": -1.7, "d35": 0.6, "d36": -0.2}}, "structure": {"cell": {"a": 5.651, "b": 5.66, "c": 10.48, "alpha": 93.53, "beta": 93.95, "gamma": 90.07}, "sites": [["La", "1a", 0, 0, 0], ["La", "1a", 0.0288, 0.5081, 0.724], ["La", "1a", 0.4713, 0.9701, 0.3087], ["La", "1a", 0.5137, 0.0232, 0.7135], ["La", "1a", 0.9593, 0.4819, 0.2972], ["Mo", "1a", 0.4331, 0.4351, 0.1132], ["Mo", "1a", 0.4952, 0.4946, 0.5087], ["Mo", "1a", 0.5557, 0.5557, 0.9021], ["Mo", "1a", 0.9942, 0.9929, 0.5083], ["O", "1a", 0.0701, 0.0762, 0.6816], ["O", "1a", 0.1837, 0.2827, 0.4627], ["O", "1a", 0.2096, 0.2101, 0.1811], ["O", "1a", 0.2219, 0.6846, 0.1478], ["O", "1a", 0.2907, 0.7744, 0.8675], ["O", "1a", 0.2978, 0.8085, 0.5057], ["O", "1a", 0.3038, 0.3085, 0.9426], ["O", "1a", 0.4511, 0.4511, 0.7038], ["O", "1a", 0.5411, 0.5436, 0.3144], ["O", "1a", 0.6822, 0.223, 0.1494], ["O", "1a", 0.6841, 0.6795, 0.07], ["O", "1a", 0.6902, 0.1784, 0.5094], ["O", "1a", 0.7736, 0.2905, 0.8684], ["O", "1a", 0.779, 0.7825, 0.8324], ["O", "1a", 0.8106, 0.7021, 0.5502], ["O", "1a", 0.9199, 0.9158, 0.3329]], "relaxed_in": "r²SCAN+U (U = 2.7 eV on Mo)", "starting_structure": "a calculated one from the Materials Project"}, "ground_state": {"method": "r²SCAN+U", "program": "dft", "energy_above_hull_meV_per_atom": 19, "magnetic_order": "ferrimagnetic"}, "notes_on_the_results": {"notes": ["Those differ slightly, which adds to the error of any difference between the runs, and can by itself fail a check.", "Perturbation theory here doesn't take r²SCAN with spin, so the electronic permittivity, on which k² and g rest in part, is PBEsol+U's. HSE06 gave no electronic permittivity. The response to a field didn't converge with the k-points of our usual mesh, and no finer one was run. So PBEsol stood in for HSE06, with a U of 4.38 eV on Mo. In our tests PBEsol+U's value was 8 to 34% above HSE06's in seven magnets, and 81% in one with a narrow gap, so it doesn't compare well with another crystal's in HSE06.", "Elastic constants, with the atoms free and no field: C₁₁ = 239, C₁₂ = 112, C₁₃ = 104, C₂₂ = 236, C₂₃ = 103, C₃₃ = 172, C₄₄ = 56.5, C₅₅ = 63.7 and C₆₆ = 78.7 GPa, among others.", "The longitudinal e is largest in size along (x, y, z) = (−0.90, 0.00, 0.43), at −0.29 C/m². Of that, +0.03 comes from the electrons with the atoms held, and −0.32 from the atoms' shifts.", "A plate's most nearly longitudinal thickness vibration has a coupling k² of up to 0.1%, with the plate's normal along (x, y, z) = (−0.89, −0.10, 0.45). Along it, the static permittivity with the cell held is 31.1, and the stiffness against stretching is 213 GPa. A shear thickness vibration's k² is up to 0.6%, with the normal along (x, y, z) = (−0.84, 0.55, 0.00). Its motion is along (x, y, z) = (−0.17, −0.20, 0.96), with an e of 0.28 C/m² in size and a stiffness at zero field of 48.9 GPa. The static permittivity along that normal is 29.4.", "In a film that its substrate holds in the plane, the transverse coefficient e₃₁,f, which is the charge on its faces for a stretch in the plane, is up to 0.46 C/m² in size, with the film's normal along (x, y, z) = (−0.68, 0.46, 0.57). With that normal, e₃₁,f is +0.46 C/m² for a stretch along (x, y, z) = (0.42, −0.41, 0.81), against +0.06 for one across that. Of the +0.46, +0.02 comes from the electrons with the atoms held, and +0.44 from the atoms' shifts, to which the vibration at 65 cm⁻¹ (75% La, 13% Mo and 12% O, by kinetic energy) gives +0.40. The harvesting figure e₃₁,f²/ε is up to 0.78 GPa, with the normal along (x, y, z) = (−0.50, 0.63, 0.60), where e₃₁,f is 0.45 C/m² in size and the film's relative permittivity is 29.8.", "In size, the largest longitudinal d is 2.7 pC/N, along (x, y, z) = (−0.86, 0.22, 0.46). The largest voltage coefficient g of a plate with electrodes on its faces, which is d over the free crystal's permittivity, both along its normal, is 9.4 mV m/N, along (x, y, z) = (−0.87, 0.22, 0.45). The largest shear coefficient of any cut is 5.6 pC/N in size, with the field along (x, y, z) = (−0.73, 0.68, 0.04), and the shear in a plane that contains the field. The hydrostatic coefficient, which is the polarisation that an equal pressure on all sides gives, is 0.3 pC/N in size.", "For comparison, the crystal was relaxed again and calculated wholly in PBEsol, with a U of 4.38 eV on Mo. Its volume there is 2.0% smaller. Its gap on the k-mesh is then 1.28 eV. That gives a largest longitudinal e of 0.48 C/m² and d of 4.4 pC/N. That relaxation, and any run in PBEsol with phonons or Berry phases, count in this record's times, but not in its values.", "The remaining notes are on the crystal's structure and ground state.", "The crystal's relaxation began in space group P-1 with 25 atoms in the primitive cell, and didn't keep that symmetry."]}, "run_times": {"this_property": ["r²SCAN+U finite-difference Γ-point phonons with their ground state (25 atoms, 50 k-points, spin-polarised): 54 min on 16 vCPUs (AMD EPYC).", "r²SCAN+U single point with Berry-phase polarisation, 164 runs (25 atoms, spin-polarised): from 34 s (75 k-points) to 2.1 min (144 k-points) on 16 vCPUs (AMD EPYC), summing to 2.5 h.", "HSE06 single point (25 atoms, 16 k-points, spin-polarised): 9.2 min on 16 vCPUs (AMD EPYC).", "HSE06 DFPT permittivity and Born charges with their ground state (25 atoms, 16 k-points, spin-polarised): 40 min on 32 vCPUs (AMD EPYC).", "PBEsol+U single point, 6 runs (spin-polarised): from 18 s (50 atoms, 16 k-points) to 2.5 min (50 atoms, 72 k-points) on 16 vCPUs (AMD EPYC), summing to 7.2 min.", "PBEsol+U search for the lowest filling of the orbitals (50 atoms, 8 k-points, spin-polarised, light settings): 6.5 min on 16 vCPUs (AMD EPYC).", "PBEsol+U single point with band energies, 5 runs (25 atoms, spin-polarised): from 67 s (128 k-points, bands at 30 k-points) to 1.7 min (128 k-points, bands at 139 k-points) on 16 vCPUs (AMD EPYC), summing to 7.0 min.", "PBEsol+U DFPT permittivity and Born charges with their ground state (25 atoms, 16 k-points, spin-polarised): 3.8 min on 16 vCPUs (AMD EPYC).", "PBEsol+U DFPT permittivity and Born charges with their ground state (25 atoms, 50 k-points, further k-points of its own for the field's response, spin-polarised): 2.9 min on 16 vCPUs (AMD EPYC).", "PBEsol+U relaxation (50 atoms, 16 k-points, spin-polarised, 9 steps): 1.9 min on 16 vCPUs (AMD EPYC).", "PBEsol+U DFPT Γ-point phonons, permittivity and Born charges with their ground state (25 atoms, 50 k-points, further k-points of its own for the field's response, spin-polarised): 6.5 min on 16 vCPUs (AMD EPYC).", "PBEsol+U single point with Berry-phase polarisation, 13 runs (25 atoms, 144 k-points, spin-polarised): 60 to 81 s each on 16 vCPUs (AMD EPYC), summing to 16 min.", "Together these used 92 vCPU-hours."]}}